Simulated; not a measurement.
{"formula": "ReB2", "space_group": "P6_3/mmc", "property": "relaxed structure and ground state", "method": {"name": "MS2", "program": "VASP 6.6.1", "in_general": "The crystal is relaxed with density functional theory in VASP, a plane-wave PAW code, using MS2, a meta-GGA functional, with spin. DFT starts from a learned potential's guess (PET-MAD or PET-OMat) where that lies near the starting structure, and from the starting structure too where the guess goes far. A few collinear magnetic orders are tried wherever a moment survives, and the relaxation keeps the starting symmetry unless such an order lowers it. All this is at 0 K, for perfectly ordered crystals, without zero-point energy, spin–orbit coupling, a Hubbard U or long-range dispersion forces. VASP gives the energies, forces and stresses, and our own optimiser moves the atoms and the cell, with the stress corrected for the finite cutoff. In our tests, runs on one structure settled in states up to 0.17 eV per atom apart, and volumes were up to 8% too small."}, "structure": {"cell": {"a": 2.882, "c": 7.48}, "sites": [["Re", "2c", "1/3", "2/3", 0.25], ["B", "4f", "1/3", "2/3", 0.5462]], "relaxed_in": "MS2", "starting_structure": "a measured one from the Crystallography Open Database", "before_relaxation": {"space_group": "P6_3/mmc", "cell": {"a": 2.9, "c": 7.478}, "sites": [["Re", "2c", "1/3", "2/3", 0.25], ["B", "4f", "1/3", "2/3", 0.548]]}}, "values": {"volume_Å3_per_atom": 8.97, "density_g_per_cm3": 12.83, "formation_energy_eV_per_atom": -0.34, "band_gap_eV": 0.0, "magnetic_order": "none"}, "measured": ["Measured at an unlisted temperature: a = 2.900 Å and c = 7.478 Å (Acta Crystallographica, 1962; COD 2310090). The relaxed volume is 1.2% smaller. In the measured cell, the relaxed fractional coordinates put every atom within 0.02 Å of its measured place."], "notes_on_the_results": {"notes": ["Relaxed ReB₂: space group P6_3/mmc, 6 atoms in the primitive cell, 8.97 Å³ per atom, 12.83 g/cm³", "Neighbours: Re has 8 B (2 at 2.22 and 6 at 2.26 Å) and 6 Re at 2.88 Å. B has 3 B at 1.80 Å and 4 Re (1 at 2.22 and 3 at 2.26 Å).", "Formation energy: −0.340 eV per atom, from hcp Re (space group P6_3/mmc) and α-rhombohedral B (space group R-3m).", "Magnetism: no moments. No lower state came from starting with parallel spins.", "Band gap (MS2): none, so it is a metal. The density of states at the Fermi level, averaged over about 0.1 eV, is 0.21 per eV per atom."]}, "run_times": {"this_calculation": ["VASP, MS2 single point, 4 runs (6 atoms): from 22 s (605 k-points, light settings) to 74 s (605 k-points, spin-polarised, light settings) on 4 vCPUs, summing to 3.2 min.", "The learned potential PET-OMat, finite-difference Hessian to precondition DFT's relaxation, 2 runs (6 atoms): 10 to 12 s each on 4 vCPUs (AMD EPYC).", "VASP, MS2 relaxation, 2 runs (6 atoms, 3 steps): 2.8 min (1,176 k-points) and 3.5 min (400 k-points) on 4 vCPUs.", "VASP, MS2 single point with band energies (6 atoms, 1,176 k-points, bands at 162 k-points): 4.5 min on 4 vCPUs (Intel Xeon).", "Together these used 57 vCPU-minutes."]}}